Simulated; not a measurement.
{"material": "amorphous Ta₇₈Ti₁₇Si₅ oxide", "nominal_atomic_percent": {"O": 70.5, "Si": 1.47, "Ta": 23.01, "Ti": 5.01}, "how_its_cells_were_made": "The learned potential PET-MAD-S 1.6 cooled 6 melts of about 100 atoms (starting temperature 4000 to 4400 K) at 89 to 97 K/ps, with its pressure corrected to DFT's, to 45% of their starting temperature, and then to 300 K in a few ps. VASP, in r²SCAN+rVV10 without spin, then relaxed each glass's atoms and volume at 0 K. Springs kept the hot anions from pairing. So fast a quench leaves more disorder than a real glass has, and the composition may really crystallise or unmix.", "cell": "Number 5 of 6. One cell's values scatter about the glass's.", "atoms_in_the_cell": {"O": 72, "Si": 1, "Ta": 24, "Ti": 5}, "structure": {"method": "A learned potential's quench, last relaxed in r²SCAN+rVV10 by our DFT code.", "cubic_cell_side_angstrom": 11.261, "positions_angstrom": {"O": [[8.71, 2.57, 4.4], [4.12, 8.69, 1.47], [6.82, 6.68, 1.6], [10.63, 2.13, 10.57], [8.39, 3.74, 11.24], [5.12, 2.91, 9.57], [8.91, 4.25, 7.12], [7.13, 6.8, 4.9], [4.7, 4.73, 3.8], [8.0, 9.33, 0.84], [1.5, 9.82, 8.54], [5.03, 0.42, 5.94], [1.77, 7.22, 9.44], [0.16, 8.83, 11.07], [2.16, 0.4, 4.97], [6.46, 10.52, 8.8], [0.27, 7.0, 4.52], [5.35, 2.05, 3.61], [1.03, 6.44, 0.57], [9.41, 6.57, 10.98], [10.58, 8.07, 8.85], [3.67, 9.39, 9.52], [2.41, 6.64, 3.02], [10.46, 10.98, 7.76], [10.77, 1.06, 5.48], [10.35, 10.68, 1.56], [9.16, 5.29, 2.04], [8.13, 11.01, 6.27], [5.81, 10.73, 11.11], [4.13, 0.69, 8.98], [1.7, 7.63, 6.74], [6.15, 9.19, 6.19], [4.89, 7.28, 3.57], [4.44, 7.1, 8.34], [6.54, 4.23, 1.86], [2.4, 9.04, 4.68], [11.2, 5.15, 9.3], [2.44, 4.08, 8.89], [0.49, 4.84, 2.75], [5.79, 8.23, 10.52], [9.83, 7.86, 2.66], [2.65, 3.55, 2.22], [6.88, 6.0, 7.43], [10.65, 8.94, 5.94], [9.33, 5.34, 4.72], [4.41, 3.35, 6.84], [9.48, 10.85, 3.91], [7.69, 8.12, 9.0], [1.05, 3.86, 0.35], [6.58, 1.49, 7.97], [4.65, 9.7, 3.95], [5.54, 1.84, 0.58], [0.6, 11.17, 10.36], [2.26, 1.76, 7.23], [1.67, 9.24, 2.18], [10.25, 2.44, 1.84], [10.72, 6.39, 6.87], [11.13, 2.86, 8.24], [7.49, 9.33, 3.53], [3.51, 9.61, 6.98], [6.72, 5.64, 10.27], [0.44, 2.31, 3.74], [0.49, 3.85, 5.98], [7.78, 1.15, 10.45], [2.8, 10.59, 0.11], [2.88, 2.97, 4.83], [8.05, 1.45, 1.99], [6.55, 3.94, 5.4], [2.13, 1.78, 9.84], [1.37, 0.91, 1.56], [9.11, 10.19, 9.94], [4.01, 5.65, 1.17]], "Si": [[0.25, 7.54, 6.03]], "Ta": [[2.84, 8.17, 8.2], [6.25, 6.87, 9.0], [7.7, 5.21, 5.9], [10.85, 9.88, 9.28], [6.35, 2.38, 2.09], [1.03, 2.66, 1.95], [9.92, 10.71, 6.0], [2.16, 5.39, 1.66], [9.06, 2.08, 0.23], [8.01, 5.61, 0.58], [9.02, 9.48, 2.38], [3.17, 8.38, 3.13], [7.34, 9.55, 10.23], [0.89, 10.34, 0.92], [3.57, 10.51, 5.4], [0.89, 3.2, 9.77], [10.7, 4.55, 7.37], [5.92, 1.19, 9.79], [10.37, 6.0, 3.36], [6.22, 8.43, 4.55], [9.82, 1.54, 3.59], [3.62, 2.7, 8.37], [0.01, 6.91, 10.25], [1.44, 2.14, 5.6]], "Ti": [[4.74, 3.34, 4.9], [5.35, 5.77, 2.39], [6.44, 11.2, 7.01], [2.48, 11.06, 9.6], [4.48, 9.46, 11.19]]}}, "density": {"method": "The volume that VASP's r²SCAN+rVV10 gave after the learned potential's quench.", "known_error": "It was 4% from the measured density (root mean square) in 45 oxide glasses and dense films.", "g_per_cm3": 6.7}, "thermal_conductivity": {"method": "Calculated by the harmonic theory of Allen and Feldman, in r²SCAN+rVV10 without spin, by our plane-wave PAW DFT code. That relaxed the cell's atoms again at its volume, to 0.003 eV/Å, and found its force constants by perturbation theory, at 500 eV and Γ. They were interpolated to 4×4×4 wavevectors, with the long-ranged forces of the Born charges. A mode's diffusivity sums its couplings to the others by the heat flux, and we gave that sum's delta function a Gaussian's standard deviation of 1.1 meV, which is four spacings of the lower half of the modes. The modes have Bose–Einstein statistics, and the structure is frozen at every temperature. Anharmonicity, the long free paths of sound waves, any electrons' heat and a film's interfaces are left out.", "known_error": "It usually reads low, and it failed its check on films. For about 55 bulk oxide glasses at room temperature, it gave a median 0.8 of the measured value, and 0.65 to 1.1 for eight in ten. About a quarter of those were measured as diffusivities, which we multiplied by our own heat capacities. For 19 oxide and nitride films the median was 0.8 too, but that range was 0.5 to 1.6, and it predicted the changes between one laboratory's films no better than assuming none. In–Zn and In–Ga–Zn oxides read 0.45 to 0.75, and no oxide of Hf or Zr could be checked. Other temperatures are nearly unchecked, and the cold values can be much lower still, as Si₃N₄'s was at 100 K.", "at_300_k_w_per_m_k": 0.699, "along_x_y_and_z_at_300_k_w_per_m_k": [0.74, 0.592, 0.765], "by_temperature_w_per_m_k": {"100 K": 0.368, "150 K": 0.494, "200 K": 0.584, "250 K": 0.65, "300 K": 0.699, "400 K": 0.765, "500 K": 0.805, "600 K": 0.829}}, "dielectric_response": {"method": "Perturbation theory in r²SCAN+rVV10 by our DFT code, on a shifted 2×2×2 mesh, with the ions' part from the harmonic modes at Γ. One soft mode can dominate that part in a cell.", "known_error": "These weren't themselves checked against measurements. In 356 oxide cells both constants were a median 2% above those of a method in VASP, whose static constant erred by about 25% against measured oxides. That one was 1.6 to 1.8 times too high for five of nine films with much La or Zr, and only 0.4 to 0.6 of the four highest measured constants, those of Nb₂O₅, SrTa₂O₆, LaLuO₃ and a bismuth borate.", "electronic_dielectric_constant": 4.25, "static_dielectric_constant": 18.7, "mean_born_charges_e": {"O": -2.47, "Si": 4.46, "Ta": 6.15, "Ti": 5.18}}, "run_times": ["r²SCAN+rVV10 relaxation, perturbation theory with a field and Allen–Feldman sums in our DFT code (102 atoms): 779 s on 16 vCPUs (AMD EPYC)."]}